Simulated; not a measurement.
{"formula": "LaSbS2Br2", "space_group": "P2_1/c", "property": "point defect", "of": {"defect": "La on Sb's site", "site": ["Sb", "4e", 0.2328, 0.0464, 0.9569]}, "method": {"name": "r²SCAN+rVV10 supercell at one k-point, searched from several starting structures in PBEsol, corrected for its size, and set against HSE06's band edges", "program": "VASP 6.6.1, with our DFT code for the band edges and the permittivity, and pydefect 0.10.1 for the correction"}, "notes": ["Charges from +2 to −2 were calculated, in a supercell of 96 atoms whose images lie 12.7 Å apart. There, at one mean-value k-point, away from Γ, VASP relaxed 18 defect structures with PBEsol, and then, with r²SCAN+rVV10, the best at each charge that the defect held. A relaxation stops, often at its first step in the second functional, once it is predicted to gain under 4 meV more in the first or 8 meV in the second, and that gain is counted. One that runs out of steps may have up to 50 meV left. The size correction (after Kumagai and Oba) uses a static permittivity of 9.7 to 13.4 by axis. Of two sites it is on the one that is lowest at a charge of 0, by 0.20 eV in PBEsol. Its other charges were started only there, and on another site its levels may differ.", "An electron that might trap itself beside it wasn't sought. This La has no valence electron left to give once the defect's charge is 0, so at +2 the further holes are on the host's atoms. Only the nearest neighbours are listed, so longer bonds may be left out. HSE06 often makes so wide a gap too narrow, by a few tenths of an eV or, in the widest, by over 2 eV, so levels may lie further from one edge or both than is given, and one just inside the true gap may be missed. The edges' error also passes into the formation energies of charged states, and of those with a shallow or localised carrier.", "The remaining notes are on the crystal's structure and ground state.", "The gap in r²SCAN+rVV10 is typically 20 to 30% too narrow, by our tests."], "caution": "Some of these results are doubtful; see the notes after them.", "values": {"host_band_gap_eV": 2.99, "stable_charges": [2, 0], "further_charges_may_be_stable": true, "transition_levels": [{"charges": "+2/0", "above_valence_band_eV": 0.87, "below_conduction_band_eV": 2.12}], "formation_energy_with_fermi_level_at_valence_band_top_eV": {"+2": -1.4, "0": 0.34}, "formation_energy_with_fermi_level_in_mid_gap_eV": 0.34, "growth_for_these_energies": {"favours_the_defect": "most", "chemical_potentials_from_elements_at_0_K_eV": {"La": -5.5, "Sb": 0.0}, "in_equilibrium_with": ["solid LaSBr (structure by analogy)"]}, "opposite_growth": {"chemical_potentials_from_elements_at_0_K_eV": {"La": -5.89, "Sb": 0.0}, "in_equilibrium_with": ["solid LaBr₃ from the Materials Project", "solid Sb₂S₃ from the Materials Project"], "adds_to_formation_energy_eV": 0.39}}, "structure": {"cell": {"a": 8.796, "b": 9.226, "c": 17.235, "beta": 104.43}, "sites": [["La", "4e", 0.1125, 0.1307, 0.2354], ["La", "4e", 0.3775, 0.6239, 0.256], ["Sb", "4e", 0.2277, 0.6584, 0.9462], ["Sb", "4e", 0.2328, 0.0464, 0.9569], ["S", "4e", 0.0287, 0.6498, 0.4492], ["S", "4e", 0.1613, 0.6699, 0.8017], ["S", "4e", 0.1644, 0.0703, 0.8121], ["S", "4e", 0.4262, 0.6481, 0.4483], ["Br", "4e", 0.0532, 0.617, 0.1261], ["Br", "4e", 0.3375, 0.5668, 0.6573], ["Br", "4e", 0.3419, 0.1801, 0.6647], ["Br", "4e", 0.4223, 0.1208, 0.3685]], "relaxed_in": "r²SCAN+rVV10", "starting_structure": "a measured one from the Crystallography Open Database"}, "ground_state": {"method": "r²SCAN+rVV10", "program": "our DFT code", "energy_above_hull_meV_per_atom": 0, "magnetic_order": "none"}, "notes_on_the_results": {"notes": ["Aligned by the mean electrostatic potential, HSE06's valence-band top lies 0.31 eV below r²SCAN+rVV10's, and its conduction-band bottom 0.23 eV above r²SCAN+rVV10's, whose gap is 2.46 eV with the supercell's settings. These values leave out spin–orbit coupling, which narrows the ground state's gap by 0.07 eV. Unless it is said below, a deep level stays put while those edges move, so its depth changes by that edge's shift.", "The level (+2/0) takes more than one electron at once (negative U), and there the charge +1 lies 0.26 eV higher with its hole self-trapped (and its self-interaction taken out).", "At a charge of 0, it has 5 S at 2.71 to 3.07 Å and 3 Br at 3.35 to 3.45 Å, where Sb had 5 S at 2.43 to 3.27 Å and 1 Br at 3.50 Å, and lies 0.6 Å off the site. At a charge of −1, with one unpaired electron and 68% of the atoms' spin on two Sb, it has 5 S at 2.72 to 3.11 Å and 2 Br at 3.34 to 3.42 Å, where Sb had 5 S at 2.43 to 3.27 Å and 1 Br at 3.50 Å, and lies 0.5 Å off the site. At a charge of +2, it has 5 S at 2.89 to 3.07 Å and 4 Br at 3.11 to 3.34 Å, where Sb had 4 S at 2.43 to 3.18 Å, and lies 1.1 Å off the site, and one S atom has moved 1.0 Å off its site, and two S have formed a bond of 2.09 Å.", "The following capture's numbers are only for information, and aren't settled, since one of its two states is never stable. At a charge of +1 the defect can capture an electron from the conduction-band bottom, which frees 2.38 eV. The atoms then move, by 6.4 amu^½ Å in mass-weighted distance, and give 0.74 eV to phonons, so the emission peaks at 1.64 eV. Of that relaxation, 0.12 eV is the correction for the cell's size, mostly for the ions' polarisation beyond it. The motion and its forces are only those within the cell. By the forces that set off that motion, the phonons' mean energy is 21 meV, and so the Huang–Rhys factor is 35. That makes the band 0.30 eV wide at half its height in the cold, and 0.47 eV at 300 K. The two states' parabolas cross 0.91 eV up, which is the classical barrier to capture without light. Any error in HSE06's gap passes into these energies. This capture is at the level (+1/0), 0.61 eV above the valence-band top and 2.38 eV below the conduction-band bottom. That isn't among the levels above, since the state at a charge of +1 misses being stable by 0.26 eV where it comes nearest. In that state the hole traps itself. It is shared by two S, which close from 3.45 to 2.97 Å and hold 35% and 26% of its orbital.", "Where La has a partly filled d or f shell, its levels are less sure, since r²SCAN misplaces such a shell. Not every starting structure settled in the search for a distortion that traps a hole at a charge of 0, so a lower state at a charge of +1 may have been missed.", "At a charge of −1, but for the move of the conduction-band bottom to HSE06's, electrons are bound hardly more deeply than in the perfect crystal, if at all, and may lie on the host. So that charge isn't counted. Whether a charge more negative than 0 is stable isn't known, since that turns on an energy that this method can't give.", "These numbers aren't settled, and are only for information. With the Fermi level at the valence-band top, the formation energy came out at 3.00 eV at a charge of −1 and 6.26 eV at −2. Counted from the valence-band top, the runs put the level (0/−1) at 2.65 eV.", "With the Fermi level at the valence-band top, the formation energy is −0.26 eV at a charge of +1. By these runs that charge is never stable.", "Br₂ is taken as no richer than at 1000 K and 1 bar, and all else is at 0 K. With the Fermi level less than 0.70 eV above the valence-band top its energy is below zero, so it would form until it had pushed the Fermi level back."], "on_the_method": {"known_error": "This sort of defect wasn't checked systematically, but donors' levels deeper than 0.1 eV were 0.4 eV from measured ones on average, and anion vacancies' 0.6 eV; formation energies were 0.5 eV off for Schottky and Frenkel pairs, nearly all in halides, and a like calculation of neutral oxygen vacancies was 0.8 eV off."}}, "run_times": {"this_property": ["Our DFT code, r²SCAN single point, 2 runs (48 atoms): 24 s (36 k-points) and 37 s (12 k-points) on 16 vCPUs.", "Our DFT code, r²SCAN single point with band energies, 2 runs (48 atoms, 12 k-points): 36 s (bands at 38 k-points) and 37 s (bands at 37 k-points) on 16 vCPUs (AMD EPYC).", "Our DFT code, HSE06 single point with band energies (48 atoms, 4 k-points, bands at 3 k-points): 15 min on 32 vCPUs (Intel Xeon).", "Our DFT code, r²SCAN single point with band energies (48 atoms, 16 k-points, bands at 4 k-points): 39 s on 16 vCPUs (Intel Xeon).", "Our DFT code, r²SCAN DFPT Γ-point phonons, permittivity and Born charges with their ground state (48 atoms, 12 k-points, further k-points of its own for the field's response): 15 min on 16 vCPUs (Intel Xeon).", "pydefect, finite-size charge corrections, 24 runs: 2 to 5 s each on 4 vCPUs (AMD EPYC), summing to 67 s.", "Its runs, timed or not, include those on the perfect crystal, and any on an element, but not those behind its hull of competing phases."]}}